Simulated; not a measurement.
{"formula": "V3Ru2Rh", "space_group": "P4/mmm", "property": "Mössbauer parameters", "of": {"nucleus": "99Ru"}, "method": {"name": "r²SCAN", "program": "dft", "known_error": "In our tests its isomer shifts missed 11 measured ones by 0.06 mm/s on average, of a range of 1.9."}, "notes": ["The parameters are for atoms at rest. Velocities are for the γ ray of 89.4 keV. The coupling is eQVzz, for the excited level's tabulated quadrupole moment Q of +231 mb (Stone, IAEA, INDC(NDS)-0833, 2021).", "The hyperfine field rests on the calculated magnetic order, leaves out its orbital and dipolar parts, which can be as large, and isn't given as a value. In our tests on two oxides, with parallel spins, it was 0.9 and 2.9 times the measured one.", "The isomer shift is against Ru metal, from the density at the nucleus by a straight line that is fitted to the measured shifts of 11 sites. Four of those are complex ions, which we calculated in salts of our own choice. We haven't compared this nucleus's calculated couplings with measured ones.", "The gradients are those of the magnetic state, whose order, uneven filling of the orbitals or slight distortion can give a site a gradient or an asymmetry that the structure's symmetry forbids.", "The remaining notes are on the crystal's structure and ground state.", "r²SCAN can give a metal moments that are too large, or that the real one lacks, and can choose the wrong order."], "values": {"sites": {"Ru": {"isomer_shift_mm_per_s": 0.07, "quadrupole_coupling_mm_per_s": 0.02, "Vzz_1e21_V_per_m2": 0.29, "asymmetry": 0, "Vzz_axis": "along c", "contact_hyperfine_field_T": null}}}, "structure": {"cell": {"a": 3.011, "c": 9.007}, "sites": [["V", "1a", 0, 0, 0], ["V", "2g", 0, 0, 0.3293], ["Ru", "2h", 0.5, 0.5, 0.1641], ["Rh", "1d", 0.5, 0.5, 0.5]], "relaxed_in": "r²SCAN", "starting_structure": "a calculated one from the Alexandria database"}, "ground_state": {"method": "r²SCAN", "program": "dft", "energy_above_hull_meV_per_atom": 64, "magnetic_order": "ferromagnetic"}, "notes_on_the_results": {"notes": ["At Ru the calculation gives a contact hyperfine field of −5.9 T, counted as positive along the crystal's net spin moment.", "By Löwdin's projections, Ru's d orbitals hold 7.36 electrons, and dxy + dx²−y² − (dxz + dyz)/2 − dz² is 0.00, with z along the axis of Vzz. These counts move charge from anions to cations, so they compare only between sites with like neighbours, and to about 0.03 electron. A positive imbalance makes Vzz more positive, but uneven p orbitals, which aren't counted, often outweigh it."]}, "run_times": {"this_property": ["r²SCAN single point with electric field gradients, 2 runs (6 atoms, spin-polarised): 33 s (2,250 k-points) and 49 s (4,704 k-points) on 16 vCPUs (AMD EPYC).", "r²SCAN single point (6 atoms, 1,024 k-points, spin-polarised): 28 s on 4 vCPUs (AMD EPYC).", "Together these used 24 vCPU-minutes."]}}